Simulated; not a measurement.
{"material": "amorphous W₅₃Y₄₇", "nominal_atomic_percent": {"W": 53.0, "Y": 47.0}, "how_its_cells_were_made": "The learned potential PET-MAD-S 1.6 cooled 6 melts of about 100 atoms (starting temperature 2400 to 2700 K) at 19 to 21 K/ps, with its pressure corrected to DFT's, to 45% of their starting temperature, and then to 300 K in a few ps. VASP, in r²SCAN at one k-point, without spin, then relaxed each glass's atoms and volume at 0 K. So fast a quench leaves more disorder than a real glass has, and the composition may really crystallise or unmix.", "caution": "Some of these results are doubtful; see the notes after them.", "cell": "Number 3 of 6. One cell's values scatter about the glass's.", "atoms_in_the_cell": {"W": 52, "Y": 46}, "structure": {"method": "A learned potential's quench, relaxed in r²SCAN by VASP.", "cubic_cell_side_angstrom": 13.225, "positions_angstrom": {"W": [[3.08, 12.03, 9.39], [0.85, 10.82, 2.49], [12.05, 12.83, 2.74], [9.46, 3.07, 9.15], [4.19, 7.52, 10.67], [11.88, 2.13, 10.61], [1.62, 2.35, 13.1], [6.79, 12.71, 6.84], [5.68, 1.88, 2.43], [11.01, 4.88, 0.75], [10.2, 11.62, 3.99], [1.81, 10.62, 13.03], [6.83, 7.81, 2.9], [10.4, 10.81, 11.73], [11.06, 7.1, 8.61], [8.84, 8.4, 8.69], [0.19, 4.1, 1.28], [9.75, 8.36, 11.12], [8.53, 9.45, 3.57], [9.66, 1.19, 3.7], [3.42, 11.71, 1.81], [3.26, 1.12, 1.77], [11.0, 8.04, 0.27], [8.88, 5.64, 9.9], [1.36, 13.03, 3.7], [5.35, 9.91, 2.57], [4.43, 11.95, 7.38], [2.21, 5.06, 12.52], [0.75, 2.0, 2.59], [3.02, 9.07, 1.88], [9.53, 5.45, 7.4], [10.14, 3.72, 11.62], [12.18, 6.62, 2.54], [6.11, 5.8, 10.88], [11.47, 2.8, 2.75], [7.07, 8.1, 11.05], [11.41, 9.64, 2.66], [2.38, 7.84, 12.57], [2.6, 9.75, 10.71], [12.17, 11.01, 0.46], [0.39, 8.62, 1.09], [12.99, 4.08, 11.75], [7.92, 1.36, 8.12], [1.07, 12.99, 0.87], [0.56, 8.39, 3.68], [9.59, 2.75, 6.58], [9.66, 7.31, 2.43], [7.88, 10.66, 11.38], [0.03, 6.4, 13.02], [9.24, 0.15, 5.94], [6.84, 6.87, 8.63], [11.23, 6.16, 11.29]], "Y": [[9.41, 0.54, 11.23], [6.76, 4.16, 7.72], [4.63, 3.39, 0.21], [4.93, 10.1, 12.49], [11.67, 9.95, 8.64], [2.87, 10.34, 4.74], [12.24, 1.43, 5.31], [5.62, 9.79, 8.95], [4.13, 7.26, 4.35], [2.14, 6.12, 2.14], [7.0, 2.24, 5.03], [4.61, 1.58, 7.88], [8.78, 11.59, 8.89], [0.1, 12.36, 11.0], [3.35, 0.05, 12.04], [7.63, 6.98, 5.67], [10.96, 7.81, 5.26], [3.78, 4.15, 10.17], [6.2, 12.94, 0.5], [8.38, 6.01, 13.04], [8.06, 9.3, 0.6], [6.04, 12.93, 10.07], [0.72, 7.13, 6.39], [12.72, 10.98, 5.36], [2.1, 9.59, 8.01], [1.19, 6.44, 9.89], [9.2, 10.35, 6.26], [9.76, 4.68, 4.13], [11.82, 1.46, 0.19], [4.27, 0.18, 4.64], [6.45, 4.92, 2.91], [6.07, 9.83, 5.59], [8.58, 2.59, 1.23], [7.18, 12.36, 3.67], [12.9, 8.94, 11.32], [12.12, 4.22, 8.35], [9.46, 12.13, 1.16], [13.21, 4.57, 4.5], [1.64, 13.2, 7.01], [1.41, 1.97, 9.84], [5.03, 6.95, 0.53], [4.1, 6.56, 7.76], [11.32, 0.56, 8.27], [7.12, 2.99, 11.04], [2.24, 3.69, 6.89], [3.53, 3.39, 3.77]]}}, "density": {"method": "The volume that VASP's r²SCAN gave after the learned potential's quench.", "known_error": "Against 31 measured amorphous metals it was 3% high on average, and its root-mean-square error in a change was 9%.", "g_per_cm3": 9.8}, "resistivity": {"method": "Calculated by the Kubo–Greenwood formula, in r²SCAN without spin, by our plane-wave PAW DFT code, at 500 eV on a shifted 3×3×3 mesh. The formula's delta function is broadened to a half-width of 0.1 eV at 1/e of its height. The conductivity is averaged over the axes. The structure is VASP's relaxed one, with no thermal motion, so the temperature enters only by the Fermi function. Spin–orbit coupling, localisation beyond the cell, and a real sample's impurities, voids and surfaces are left out.", "known_error": "It narrowly missed our bar on 93 measured amorphous metals with under 40% of Mn, Fe and Co. It was about 10% low on average, and the root-mean-square error of the logarithm was 26% (32% among films), against 53% for one constant. By a split made afterwards, the 71 that are based on transition metals give 21% against 28%, with 83% of clearly different pairs in the right order, where our bar is 85%. All ten that measure over 300 µΩ cm came out at 0.4 to 0.7 of that. Only one of the 93 held nitrogen, and none was a boride or phosphide of an early transition metal.", "cautions": ["Some of these results are doubtful; see the notes after them."], "at_300_k_microohm_cm": 199.0, "at_other_broadenings_microohm_cm": {"0.05 eV": 212.0, "0.2 eV": 194.0, "0.4 eV": 184.0}, "notes_on_the_results": {"cautions": ["In this cell, the program found no broadening at which the conductivity is level at 300 K.", "Among the checked alloys that were calculated at 100 to 200 µΩ cm, one constant did as well as this method (22%), so a small difference from another such alloy may not be real."]}}, "density_of_states": {"method": "Our sums over the same levels, in r²SCAN without spin, by our plane-wave PAW DFT code, each broadened by exp(−x²/s²) with s = 0.15 eV, and counting both spins.", "known_error": "It wasn't checked against measurements. A measured Sommerfeld coefficient is larger than the bare one, by the electrons' coupling to vibrations and spins.", "at_the_fermi_level_per_ev_and_atom": 0.92}, "notes_on_the_results": {"caution": ["Some or all of this alloy's cells have partly unmixed, into domains about as wide as a cell. So the values can depend on the cell's size, and needn't be a uniform glass's."]}, "run_times": ["r²SCAN ground state and Kubo–Greenwood sums in our DFT code (98 atoms): 403 s on 16 vCPUs (AMD EPYC)."]}